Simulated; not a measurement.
{"formula": "CrZnAl2", "space_group": "I-4m2", "property": "electric field gradients and quadrupole couplings", "method": {"name": "r²SCAN", "program": "dft", "known_error": "In our tests on 74 crystals, none a known magnet or with a U, 83 quadrupole couplings lay typically 10% from the measured ones, but small ones can be far off, and in four salts with nearly degenerate d orbitals Fe's Mössbauer splittings were mostly 1.6 to 3 times too large."}, "notes": ["The gradients are for atoms at rest. Vzz is the tensor's principal value of largest size. A coupling is the size of eQVzz/h, for the isotope's tabulated quadrupole moment Q (Stone, IAEA, INDC(NDS)-0833, 2021). A site's number counts its element's sites in the structure's order.", "The gradients are those of the magnetic state, whose order, uneven filling of the orbitals or slight distortion can give a site a gradient or an asymmetry that the structure's symmetry forbids. Where it makes a site's atoms differ, the largest is given. An NQR line leaves out the hyperfine field of that order, which would split it.", "The remaining notes are on the crystal's structure and ground state.", "r²SCAN puts the magnetic metals Cr, Fe and Co too low in energy beside many of their compounds, so one that has been made can seem unstable, most of all where that element is among its competing phases.", "r²SCAN can give a metal moments that are too large, or that the real one lacks, and can choose the wrong order."], "caution": "Some of these results are doubtful; see the notes after them.", "structure": {"cell": {"a": 3.789, "c": 8.1}, "sites": [["Cr", "2a", 0, 0, 0], ["Zn", "2c", 0, 0.5, 0.25], ["Al", "2b", 0, 0, 0.5], ["Al", "2d", 0, 0.5, 0.75]], "relaxed_in": "r²SCAN", "starting_structure": "a calculated one from the Alexandria database"}, "values": {"sites": {"Cr": {"Vzz_1e21_V_per_m2": -1.24, "asymmetry": 0.0, "isotope": "53Cr", "quadrupole_coupling_size_MHz": 4.5, "highest_NQR_line_MHz": 2.25}, "Zn": {"Vzz_1e21_V_per_m2": -2.05, "asymmetry": 0.0, "isotope": "67Zn", "quadrupole_coupling_size_MHz": 6.06, "highest_NQR_line_MHz": 1.82}, "Al1": {"Vzz_1e21_V_per_m2": 2.46, "asymmetry": 0.0, "Vzz_axis": "along c", "isotope": "27Al", "quadrupole_coupling_size_MHz": 8.72, "highest_NQR_line_MHz": 2.62}, "Al2": {"Vzz_1e21_V_per_m2": -1.4, "asymmetry": 0.0, "Vzz_axis": "along c", "isotope": "27Al", "quadrupole_coupling_size_MHz": 4.97, "highest_NQR_line_MHz": 1.49}}}, "ground_state": {"method": "r²SCAN", "program": "dft", "energy_above_hull_meV_per_atom": 57, "magnetic_order": "antiferromagnetic"}, "notes_on_the_results": {"notes": ["By Löwdin's projections, Al1's p orbital along the axis of Vzz holds 0.75 electrons, and the two across it 0.88 each on average; Al2's p orbital along the axis of Vzz holds 0.87 electrons, and the two across it 0.91 each on average. These counts move charge from anions to cations, so they compare only between sites with like neighbours, and to about 0.03 electron. In our tests an imbalance of under 0.2 electron followed the gradient poorly.", "At Cr and Zn, a coarser mesh of k-points may change the gradient by up to a quarter, or by 0.04 × 10²¹ V/m² where it is small."]}, "run_times": {"this_property": ["r²SCAN single point with electric field gradients, 2 runs (8 atoms, spin-polarised): 19 s (1,568 k-points) and 29 s (3,150 k-points) on 16 vCPUs (AMD EPYC).", "r²SCAN single point (8 atoms, 726 k-points, spin-polarised): 31 s on 4 vCPUs (AMD EPYC).", "Together these used 15 vCPU-minutes."]}}